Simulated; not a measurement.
{"formula": "Al3O3N", "space_group": "R-3m", "property": "point defect", "of": {"defect": "O vacancy"}, "method": {"name": "HSE06 supercell at one k-point, with the atoms held where r²SCAN left them after a search in PBEsol, and corrected for its size", "program": "VASP 6.6.1, with our DFT code for the band gap and the permittivities, and pydefect 0.10.1 for the correction", "known_error": "Seven anion vacancies' levels were 0.5 eV from measured ones on average."}, "notes": ["Charges from +2 to −2 were calculated, in a supercell of 84 atoms whose images lie 9.8 Å apart. There, at one mean-value k-point, away from Γ, VASP relaxed eleven defect structures with PBEsol, and then, with r²SCAN, the best at each charge that the defect held. A relaxation stops, often at its first step in the second functional, once it is predicted to gain under 4 meV more in the first or 8 meV in the second, and that gain is counted. One that runs out of steps may have up to 50 meV left. The size correction (after Kumagai and Oba) uses a static permittivity of 9.6 to 10.2 by axis.", "The remaining notes are on the crystal's structure and ground state.", "The gap in r²SCAN is typically 20 to 30% too narrow, by our tests."], "caution": "Some of these results are doubtful; see the notes after them.", "structure": {"cell": {"a": 5.617, "c": 13.954}, "sites": [["Al", "3a", 0, 0, 0], ["Al", "6c", 0, 0, 0.3675], ["Al", "9d", 0.5, 0, 0.5], ["O", "18h", 0.1579, 0.8421, 0.0826], ["N", "6c", 0, 0, 0.2376]], "relaxed_in": "r²SCAN", "starting_structure": "a calculated one from the Materials Project"}, "values": {"host_band_gap_eV": 5.85, "stable_charges": [2, 1, 0, -1], "transition_levels": [{"charges": "+2/+1", "above_valence_band_eV": 2.16, "below_conduction_band_eV": 3.69}, {"charges": "+1/0", "above_valence_band_eV": 2.42, "below_conduction_band_eV": 3.43}, {"charges": "0/-1", "above_valence_band_eV": 5.65, "below_conduction_band_eV": 0.21}]}, "ground_state": {"method": "r²SCAN", "program": "our DFT code", "energy_above_hull_meV_per_atom": 57, "magnetic_order": "none"}, "notes_on_the_results": {"notes": ["VASP then ran HSE06 on five of the defect's structures and on the perfect cell, with the atoms held. Those are the states that were stable in r²SCAN or might become so, and the hybrid hasn't tested any other charge. The valence-band top is the perfect cell's highest level, moved by r²SCAN's step from its k-point to the true top, and the gap of 5.9 eV is HSE06's by our DFT code.", "As the Fermi level rises through the gap, the defect's charge goes from +2 to +1, then 0, then −1. (+2/+1) lies 2.16 eV above the valence-band top and 3.69 eV below the conduction-band bottom. (+1/0) lies 2.42 eV above the valence-band top and 3.43 eV below the conduction-band bottom. (0/−1) lies 5.65 eV above the valence-band top and 0.21 eV below the conduction-band bottom.", "Counting from the valence-band top, the study from r²SCAN's energies, in the same gap, has (+2/+1) at 2.16 eV; (+1/0) at 2.59 eV; (0/−1) at 5.69 eV.", "At a charge of +2, its 4 nearest Al (at first 1.84 to 1.97 Å away) move by 0.2 to 0.7 Å outwards. At a charge of +1, with one unpaired electron and 49% of the atoms' spin on one Al and three N, its 4 nearest Al (at first 1.84 to 1.97 Å away) move about 0.1 Å outwards. At a charge of 0, its 4 nearest Al (at first 1.84 to 1.97 Å away) move by under 0.05 Å on average. At a charge of −1, with one unpaired electron and 45% of the atoms' spin on two Al, its 4 nearest Al (at first 1.84 to 1.97 Å away) move about 0.1 Å inwards.", "HSE06 often makes so wide a gap too narrow, by a few tenths of an eV or, in the widest, by over 2 eV, so levels may lie further from one edge or both than is given, and one just inside the true gap may be missed.", "Another form of this crystal is 4 meV per atom lower, so this one may be unstable to a distortion that this supercell can't hold."]}, "run_times": {"this_property": ["Our DFT code, r²SCAN single point (14 atoms, 4×4×4 k-mesh): 5 s on 4 vCPUs (AMD EPYC).", "Our DFT code, HSE06 single point (14 atoms, 50 k-points): 9 s on 16 vCPUs (AMD EPYC).", "Our DFT code, r²SCAN single point with band energies (14 atoms, 5×5×5 k-mesh, bands at 4 k-points): 9 s on 4 vCPUs (AMD EPYC).", "Our DFT code, r²SCAN DFPT Γ-point phonons, permittivity and Born charges with their ground state (14 atoms, 4×4×4 k-mesh, further k-points of its own for the field's response): 13 s on 16 vCPUs (AMD EPYC).", "pydefect, finite-size charge corrections, 17 runs: 2 to 6 s each on 4 vCPUs, summing to 47 s.", "Its runs, timed or not, include those on the perfect crystal, and the semilocal search for the defect's structures."]}}